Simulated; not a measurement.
{"formula": "NaPb2GaBr6", "space_group": "R3", "property": "band gap", "method": {"name": "HSE06, without phonons or spin–orbit coupling, but for the values that name the coupling", "program": "dft", "known_error": "In our tests on 56 compounds of Tl, Pb or Bi, HSE06 without spin–orbit coupling missed the measured gap by 0.5 eV on average, and was usually too wide."}, "notes": ["HSE06's band edges were sought on its k-mesh, at points where the ground state's bands lie at or near their edges, and where its own levels pointed to a narrower gap. So a place that symmetry doesn't fix is usually taken from those bands, and is only rough.", "The change that spin–orbit coupling makes to the gap is from HSE06 made self-consistent with it.", "If this is a halide perovskite, its gap with the coupling is far too narrow: in our tests by 0.5 eV with germanium, and in static cubic cells by 1.1 to 2.1 with tin and 1.5 with lead.", "Coordinates of k are in the reciprocal axes of the conventional cell."], "values": {"band_gap_eV": 3.17, "gap_type": "indirect", "valence_top_at": "zone-boundary point k = (0, 0, 1.5)", "conduction_bottom_at": "zone-boundary point k = (0, 0.5, 1)", "least_direct_gap_eV": 3.41, "least_direct_gap_at": "near k = (0.1, 0, 0.42)", "band_gap_with_spin_orbit_eV": 2.18, "least_direct_gap_with_spin_orbit_eV": 2.37}, "structure": {"cell": {"a": 7.566, "c": 20.517}, "sites": [["Na", "3a", 0, 0, 0], ["Pb", "3a", 0, 0, 0.1941], ["Pb", "3a", 0, 0, 0.6896], ["Ga", "3a", 0, 0, 0.4954], ["Br", "9b", 0.0097, 0.3199, 0.5977], ["Br", "9b", 0.037, 0.6747, 0.762]], "relaxed_in": "r²SCAN+rVV10", "starting_structure": "a calculated one from the Alexandria database"}, "ground_state": {"method": "r²SCAN+rVV10", "program": "dft", "energy_above_hull_meV_per_atom": 82, "band_gap_eV": 2.77, "band_gap_with_spin_orbit_eV": 1.8, "magnetic_order": "none"}, "run_times": {"this_property": ["HSE06 single point with band energies, 2 runs (10 atoms): 28 s (16 k-points, bands at 4 k-points) and 37 s (3×3×3 k-mesh, bands at 6 k-points) on 16 vCPUs (Intel Xeon).", "HSE06+SOC single point with band energies (10 atoms, 16 k-points, bands at 4 k-points): 4.8 min on 16 vCPUs (Intel Xeon).", "Together these used 94 vCPU-minutes."]}}